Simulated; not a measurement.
{"formula": "Mg5Au4", "space_group": "P6_3/mcm", "property": "Mössbauer parameters", "of": {"nucleus": "197Au"}, "method": {"name": "r²SCAN", "program": "dft", "known_error": "Those of linear gold(I) were 11 to 38% too small, and those of square-planar gold(III) up to 1.9 mm/s off, most of all where the measured one is near zero."}, "notes": ["Spin–orbit coupling is left out, which can move the gradients at and beside Au. In our tests it moved some heavy elements' by next to nothing, and Bi's in Bi₂Se₃ by over half.", "The line was fitted to shifts from −1.47 to +2.45 mm/s, so one outside that range may be further off."], "caution": "Some of these results are doubtful; see the notes after them.", "structure": {"cell": {"a": 8.15, "c": 5.699}, "sites": [["Mg", "4d", "1/3", "2/3", 0], ["Mg", "6g", 0.291, 0, 0.25], ["Au", "2b", 0, 0, 0], ["Au", "6g", 0.6205, 0, 0.25]], "relaxed_in": "r²SCAN", "starting_structure": "a calculated one from the Alexandria database"}, "values": {"sites": {"Au1": {"isomer_shift_mm_per_s": null, "quadrupole_splitting_mm_per_s": -2.41, "Vzz_1e21_V_per_m2": -22.7, "asymmetry": 0, "Vzz_axis": "along c (towards a neighbouring Au)"}, "Au2": {"isomer_shift_mm_per_s": null, "quadrupole_splitting_mm_per_s": null}}}, "ground_state": {"method": "r²SCAN", "program": "dft", "energy_above_hull_meV_per_atom": 40, "magnetic_order": "none"}, "notes_on_the_results": {"notes": ["The parameters are for atoms at rest. Velocities are for the γ ray of 77.3 keV. The splitting has the sign of eQVzz, for the ground level's tabulated quadrupole moment Q of +547 mb (Stone, IAEA, INDC(NDS)-0833, 2021). A site's number counts its element's sites in the structure's order.", "At Au1 the isomer shift comes out as +3.29 mm/s.", "At Au2 the isomer shift comes out as +5.41 mm/s.", "At Au2 the quadrupole splitting comes out as 0.74 mm/s in size. That isn't given as a value, since a coarser mesh of k-points changes it by 0.19 mm/s.", "By Löwdin's projections in the DFT code, Au1's d orbitals hold 9.83 electrons, and dxy + dx²−y² − (dxz + dyz)/2 − dz² is +0.04, with z along the axis of Vzz. These counts move charge from anions to cations, so they compare only between sites with like neighbours, and to about 0.03 electron. A positive imbalance makes Vzz more positive, but uneven p orbitals, which aren't counted, often outweigh it.", "The isomer shift is against a source in Pt, from the density at the nucleus by a straight line that is fitted to the measured shifts of 12 sites. It misses those by nearly a fifth of their range, so the shift isn't given as a value."]}, "run_times": {"this_property": ["r²SCAN single point with electric field gradients (18 atoms, 704 k-points): 95 s on 4 vCPUs (Intel Xeon).", "r²SCAN single point with electric field gradients on a coarser k-mesh as a check (18 atoms, 324 k-points): 44 s on 4 vCPUs (Intel Xeon).", "r²SCAN single point (18 atoms, 324 k-points): 55 s on 4 vCPUs (Intel Xeon).", "Together these used 13 vCPU-minutes."]}}